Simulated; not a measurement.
{"material": "amorphous SiO₂/largely crystalline HfO₂ with an oxide layer of 75% Dy and 25% Sr", "family": "dipole layers between amorphous silica and largely crystalline hafnia", "design": {"dopant": "Dy", "codopant": "Sr", "share": 25}, "added_cations_1e14_per_cm2": {"Dy": 5.44, "Sr": 1.81}, "method": "Learned potentials made this structure. NEP89 quenched the two films, and PET-MAD relaxed them, and then, with every mass set to 25 u, melted the middle of the stack at 5000 K, held it at 3200 K for 4.5 ps, cooled it to 1400 K in 9 ps and then to 100 K, and relaxed it. r²SCAN in our DFT code at 500 eV (PAW, Γ point, dipole correction) then relaxed it for up to 12 steps, towards 0.12 eV/Å. Atoms tagged 0 stayed where the potentials put them, and those tagged 2 moved as one body. The undoped stacks' and crystalline oxides' values were calculated beforehand in our DFT code, with the same PAW files. A threshold shift is the vacuum step of a blank, which is the same stack with a layer of HfO₂, less this stack's. The learned potential is poor for open 4f shells, so it melted Y in place of Dy, and only the DFT relaxation tells the two apart. There Dy is trivalent, with its 4f electrons held in the core, so their levels are left out of the gap.", "check_against_measurements": "This method missed its check: for six elements, differences between mean shifts were 0.32 V off, where 0.25 was allowed and predicting no change gives 0.44. That supports a large change's direction, and not its size. The other quantities are unchecked. Measured with Dy alone, in other stacks: about −0.25 V from a 1 nm cap, of which an unknown share reached the interface (Van Elshocht et al., Journal of Vacuum Science and Technology B 27, 209, 2009). Measured with Sr alone, in other stacks: the most negative of five caps of unknown dose (Kirsch et al., Applied Physics Letters, 2008), whose shifts were 0.25 to 0.6 V in size (Sivasubramani et al., VLSI Symposium 2007).", "limits": "There is no silicon channel, gate metal or fixed charge, and the layer was put at the interface by hand. The potentials have no explicit long-range electrostatics. PET-MAD's energies favour large dipoles more than r²SCAN's do, so it probably exaggerates differences between layers. The slab's free faces can set its gap. The melt's height is fixed by an assumed volume for each oxide, which the added thickness mostly repeats.", "note": "This is one small glass. Its step scatters from glass to glass by 0.6 to 1.2 V, depending on the layer, so only the mean of many is a prediction. A state's shares are as our DFT code divides it among the atoms, and another division would give other shares.", "caution": "Some of these results are doubtful; see the notes after them.", "zero_of_the_shifts": "The blank only adds HfO₂ to HfO₂, which should shift nothing, yet its vacuum step lies 0.26 ± 0.05 V from that of the stack with no layer, for an unknown cause. So the zero of these shifts is unsure by about that much, and those from the blank were mostly more negative than the measured ones.", "threshold_shift_of_all_cells_V": {"mean": -0.654, "standard_error": 0.077, "cells": 128, "mean_from_the_stack_with_no_layer": -0.39}, "r2SCAN": {"vacuum_step_hafnia_less_silica_eV": 0.425, "slab_gap_eV": 3.623, "highest_filled_state_shares": {"Si": 0.0, "O": 0.96, "Hf": 0.04, "Dy": 0.0, "Sr": 0.0}, "lowest_empty_state_shares": {"Si": 0.17, "O": 0.72, "Hf": 0.02, "Dy": 0.05, "Sr": 0.04}, "threshold_shift_V": -2.446, "largest_force_left_eV_per_angstrom": 0.097, "dopants": {"Dy": {"effective_coordination_number": 5.33, "oxygen_bond_angstrom": 2.262, "share_of_its_oxygens_on_Si": 0.43, "share_of_its_oxygens_on_Hf": 0.61}, "Sr": {"effective_coordination_number": 5.41, "oxygen_bond_angstrom": 2.526, "share_of_its_oxygens_on_Si": 0.75, "share_of_its_oxygens_on_Hf": 0.42}}, "Si_O_Si_bridges": 42, "oxygens_on_one_Si": 12, "O_O_bonds": 0}, "structure_from_the_learned_potentials": {"cell_angstrom": [10.5, 10.5, 29.0], "elements": "Si O O Si O O Si O O O O O O O O O O O Si Si O Si O O O O Si Si O O Si O O Si Si O Si O Si Si O O O O Si Si O O O O O O O Si Si O O O Si Si Si O O Si O O O Si O O O Si O Hf Hf O Hf O O O Hf O O Hf O O O O O O Hf Hf Hf O O O O Hf O Hf Hf O O Hf Hf O O Hf O Hf Hf O Hf O Hf O Hf O O O O O Hf O O Hf O O O Hf O O O O O O O O O O O Hf O Hf Dy Dy O Sr Sr O O O Dy Dy O O Dy O O O O Dy O", "tags": "1101100101110010011011110110010001000101000001111001001000110110100010101112221221122122211212112222111212211222211211112211221211212112212211121111111111111111111", "positions_angstrom": [[4.038, 9.815, 11.542], [1.708, 6.646, 11.935], [6.627, 9.704, 5.407], [9.774, 2.28, 12.198], [7.893, 3.988, 15.57], [6.718, 4.893, 7.601], [4.509, 2.993, 8.314], [5.873, 2.944, 9.202], [7.6, 8.615, 7.699], [10.302, 3.061, 13.487], [3.476, 6.572, 9.911], [6.655, 9.375, 10.276], [5.556, 5.339, 5.264], [1.045, 4.351, 5.925], [4.024, 9.912, 9.933], [8.348, 3.036, 8.264], [1.243, 9.675, 5.538], [7.518, 4.612, 10.268], [0.549, 6.123, 10.892], [0.204, 8.68, 6.314], [3.985, 8.199, 11.913], [3.783, 5.472, 14.205], [2.689, 0.051, 12.106], [0.418, 7.347, 9.862], [4.457, 6.346, 7.383], [0.213, 0.862, 12.267], [3.296, 6.742, 11.522], [7.862, 9.688, 6.484], [9.864, 2.401, 6.227], [1.182, 4.759, 10.28], [4.021, 10.445, 8.424], [7.293, 3.114, 5.816], [2.915, 6.08, 5.291], [0.886, 3.207, 9.887], [3.371, 5.82, 8.446], [4.822, 3.277, 6.735], [7.117, 3.914, 8.845], [1.588, 6.854, 16.842], [1.555, 5.878, 6.18], [7.974, 6.044, 10.984], [3.652, 4.265, 8.864], [3.831, 10.454, 5.303], [1.917, 5.953, 7.761], [3.85, 1.557, 8.513], [6.113, 4.17, 6.262], [1.456, 0.619, 11.227], [7.872, 7.066, 9.747], [10.199, 5.054, 17.635], [5.215, 0.052, 12.383], [1.891, 1.73, 6.156], [5.171, 9.845, 7.442], [1.865, 2.03, 10.507], [8.015, 0.734, 6.972], [0.844, 2.901, 6.661], [0.098, 6.719, 17.424], [9.223, 9.119, 5.806], [2.683, 10.059, 7.588], [0.941, 3.118, 8.274], [0.121, 8.88, 9.487], [7.695, 8.627, 9.341], [2.395, 0.167, 6.101], [9.558, 5.88, 11.501], [9.565, 7.168, 16.235], [8.362, 2.306, 6.793], [1.095, 9.949, 10.186], [4.749, 7.971, 5.384], [0.517, 7.113, 5.923], [4.431, 6.442, 5.769], [9.113, 9.333, 9.901], [0.293, 8.938, 7.922], [10.017, 2.886, 10.687], [5.069, 9.499, 5.843], [1.349, 10.238, 16.421], [8.302, 2.151, 19.551], [0.556, 10.445, 18.367], [3.702, 9.04, 21.917], [4.82, 7.292, 22.206], [6.185, 0.289, 23.678], [4.365, 1.808, 17.836], [3.701, 5.545, 21.917], [4.817, 0.29, 22.203], [1.131, 2.978, 16.335], [6.471, 1.964, 14.264], [7.483, 9.034, 23.306], [3.702, 2.043, 21.915], [9.962, 3.773, 20.012], [8.953, 5.538, 21.917], [6.229, 2.035, 21.719], [8.627, 0.284, 23.728], [7.338, 9.218, 13.798], [6.64, 5.368, 16.333], [2.235, 9.039, 23.31], [5.763, 5.344, 19.44], [3.378, 3.792, 23.729], [7.11, 2.03, 17.838], [1.64, 1.536, 19.068], [8.627, 3.783, 23.727], [4.817, 3.793, 22.203], [8.632, 7.286, 23.734], [7.48, 2.034, 23.304], [0.65, 3.313, 18.317], [3.371, 1.652, 14.999], [6.309, 0.302, 16.142], [2.232, 2.041, 23.305], [3.672, 8.892, 19.603], [0.936, 3.791, 23.679], [8.954, 9.034, 21.917], [4.968, 0.63, 14.558], [4.712, 3.774, 20.114], [10.071, 7.286, 22.209], [10.067, 3.786, 22.204], [0.983, 9.029, 21.726], [7.482, 5.535, 23.306], [4.428, 0.27, 20.007], [8.317, 9.154, 19.587], [3.384, 7.293, 23.736], [3.475, 2.235, 19.528], [9.413, 9.418, 17.879], [5.191, 4.77, 14.724], [2.591, 3.794, 18.493], [6.231, 9.032, 21.722], [6.19, 7.286, 23.68], [5.866, 0.295, 18.175], [9.697, 1.901, 18.071], [6.186, 3.789, 23.678], [2.232, 5.541, 23.309], [7.222, 0.424, 19.776], [0.979, 2.034, 21.721], [1.872, 9.055, 18.941], [7.716, 1.936, 15.881], [6.23, 5.536, 21.721], [8.138, 7.257, 20.304], [0.98, 5.535, 21.724], [9.789, 0.173, 20.092], [9.203, 0.779, 15.375], [3.378, 0.292, 23.728], [8.952, 2.034, 21.914], [4.328, 9.272, 17.796], [0.941, 7.286, 23.684], [0.936, 0.291, 23.679], [6.95, 9.044, 18.092], [8.892, 5.606, 19.489], [7.443, 4.042, 19.76], [10.068, 0.285, 22.204], [3.457, 3.425, 16.452], [8.109, 8.889, 16.115], [4.708, 7.147, 19.982], [6.664, 3.847, 12.882], [0.12, 4.93, 15.026], [7.055, 6.29, 12.263], [8.22, 1.894, 12.165], [4.062, 5.689, 12.525], [2.888, 8.547, 16.272], [5.714, 7.76, 13.764], [6.728, 7.148, 15.546], [10.265, 7.097, 18.969], [7.462, 10.366, 12.052], [2.562, 4.557, 14.63], [5.088, 4.883, 17.539], [3.737, 6.953, 14.783], [7.37, 5.928, 18.135], [0.873, 1.327, 15.004], [4.36, 9.306, 14.742]]}, "structure_after_r2SCAN": {"cell_angstrom": [10.5, 10.5, 29.0], "elements": "Si O O Si O O Si O O O O O O O O O O O Si Si O Si O O O O Si Si O O Si O O Si Si O Si O Si Si O O O O Si Si O O O O O O O Si Si O O O Si Si Si O O Si O O O Si O O O Si O Hf Hf O Hf O O O Hf O O Hf O O O O O O Hf Hf Hf O O O O Hf O Hf Hf O O Hf Hf O O Hf O Hf Hf O Hf O Hf O Hf O O O O O Hf O O Hf O O O Hf O O O O O O O O O O O Hf O Hf Dy Dy O Sr Sr O O O Dy Dy O O Dy O O O O Dy O", "tags": "1101100101110010011011110110010001000101000001111001001000110110100010101112221221122122211212112222111212211222211211112211221211212112212211121111111111111111111", "positions_angstrom": [[3.898, 9.739, 11.498], [1.634, 6.629, 11.944], [6.627, 9.704, 5.407], [9.66, 2.271, 11.998], [7.67, 3.62, 15.242], [6.718, 4.893, 7.601], [4.509, 2.993, 8.314], [5.871, 2.946, 9.195], [7.6, 8.615, 7.699], [10.107, 3.092, 13.267], [3.408, 6.602, 9.861], [6.605, 9.462, 10.243], [5.556, 5.339, 5.264], [1.045, 4.351, 5.925], [3.947, 9.858, 9.898], [8.348, 3.036, 8.264], [1.243, 9.675, 5.538], [7.536, 4.615, 10.231], [0.477, 6.152, 10.886], [0.204, 8.68, 6.314], [3.87, 8.135, 11.848], [3.656, 5.234, 13.976], [2.546, -0.033, 12.052], [0.396, 7.41, 9.896], [4.457, 6.346, 7.383], [0.14, 0.887, 12.148], [3.196, 6.692, 11.461], [7.862, 9.688, 6.484], [9.864, 2.401, 6.227], [1.132, 4.809, 10.246], [4.021, 10.445, 8.424], [7.293, 3.114, 5.816], [2.915, 6.08, 5.291], [0.9, 3.246, 9.87], [3.371, 5.82, 8.446], [4.822, 3.277, 6.735], [7.117, 3.914, 8.845], [1.365, 6.613, 16.569], [1.555, 5.878, 6.18], [7.909, 6.041, 10.981], [3.652, 4.265, 8.864], [3.831, 10.454, 5.303], [1.917, 5.953, 7.761], [3.85, 1.557, 8.513], [6.113, 4.17, 6.262], [1.408, 0.669, 11.15], [7.78, 7.109, 9.789], [10.117, 4.826, 17.499], [5.061, -0.02, 12.31], [1.891, 1.73, 6.156], [5.171, 9.845, 7.442], [1.893, 2.106, 10.536], [8.015, 0.734, 6.972], [0.844, 2.901, 6.661], [-0.108, 6.492, 17.194], [9.223, 9.119, 5.806], [2.683, 10.059, 7.588], [0.941, 3.118, 8.274], [0.079, 8.927, 9.477], [7.647, 8.671, 9.357], [2.395, 0.167, 6.101], [9.494, 5.908, 11.488], [9.36, 6.788, 15.959], [8.362, 2.306, 6.793], [1.042, 10.074, 10.044], [4.749, 7.971, 5.384], [0.517, 7.113, 5.923], [4.431, 6.442, 5.769], [9.076, 9.352, 9.867], [0.293, 8.938, 7.922], [9.986, 2.875, 10.517], [5.069, 9.499, 5.843], [1.233, 10.021, 16.001], [8.209, 1.724, 19.226], [0.411, 10.146, 17.93], [3.6, 8.604, 21.508], [4.717, 6.855, 21.797], [6.082, -0.148, 23.27], [4.26, 1.421, 17.427], [3.598, 5.109, 21.509], [4.715, -0.146, 21.795], [0.999, 2.793, 16.019], [6.452, 1.52, 13.909], [7.381, 8.598, 22.898], [3.6, 1.606, 21.507], [9.834, 3.323, 19.656], [8.85, 5.101, 21.509], [6.126, 1.598, 21.311], [8.525, -0.152, 23.32], [7.216, 8.937, 13.622], [6.457, 5.023, 16.032], [2.132, 8.602, 22.902], [5.647, 4.972, 19.111], [3.276, 3.356, 23.321], [6.993, 1.644, 17.571], [1.526, 1.195, 18.664], [8.525, 3.346, 23.319], [4.715, 3.357, 21.795], [8.53, 6.85, 23.326], [7.377, 1.597, 22.896], [0.548, 2.968, 18.002], [3.217, 1.501, 14.697], [6.266, -0.048, 15.87], [2.129, 1.604, 22.897], [3.517, 8.488, 19.235], [0.833, 3.355, 23.271], [8.852, 8.598, 21.508], [4.805, 0.411, 14.446], [4.628, 3.352, 19.711], [9.969, 6.85, 21.8], [9.965, 3.349, 21.796], [0.88, 8.593, 21.318], [7.38, 5.099, 22.898], [4.326, -0.141, 19.612], [8.279, 8.646, 19.181], [3.281, 6.857, 23.328], [3.385, 1.835, 19.129], [9.284, 9.14, 17.411], [4.996, 4.409, 14.47], [2.478, 3.45, 18.201], [6.128, 8.596, 21.314], [6.088, 6.85, 23.271], [5.798, -0.133, 17.896], [9.576, 1.553, 17.654], [6.083, 3.353, 23.269], [2.129, 5.105, 22.901], [7.187, -0.05, 19.429], [0.876, 1.598, 21.313], [1.779, 8.725, 18.409], [7.655, 1.588, 15.618], [6.127, 5.1, 21.313], [7.824, 6.781, 19.93], [0.878, 5.098, 21.315], [9.729, -0.252, 19.685], [9.143, 0.598, 14.891], [3.276, -0.144, 23.32], [8.849, 1.597, 21.505], [4.267, 8.865, 17.469], [0.838, 6.849, 23.276], [0.834, -0.146, 23.27], [6.848, 8.592, 17.757], [8.726, 5.169, 19.18], [7.345, 3.626, 19.443], [9.966, -0.151, 21.796], [3.304, 3.205, 16.153], [7.946, 8.51, 15.782], [4.545, 6.744, 19.59], [6.658, 3.645, 12.789], [0.053, 4.816, 14.805], [6.944, 6.154, 12.231], [8.129, 1.887, 11.852], [3.992, 5.574, 12.331], [2.702, 8.301, 16.025], [5.571, 7.546, 13.559], [6.555, 6.807, 15.278], [9.94, 6.968, 18.702], [7.27, 10.426, 12.152], [2.397, 4.343, 14.298], [4.908, 4.564, 17.218], [3.65, 6.681, 14.638], [7.25, 5.458, 17.786], [0.803, 1.158, 14.646], [4.147, 9.114, 14.477]]}, "notes_on_the_results": {"known_limit": "Where our DFT code holds a lanthanide's 4f shell in the core, it uses pslibrary's PAW files with an added f projector. That projector was set by agreement with VASP, so a repeat in VASP isn't wholly independent. "}, "run_times": ["melt and quench of 2 cells with the learned potential PET-MAD, 64 runs (163 atoms): 3,008 to 5,317 s each on 4 vCPUs (AMD EPYC, Intel Xeon).", "r²SCAN relaxation in our DFT code, 128 runs (163 atoms): 132 to 800 s each on 16 vCPUs (AMD EPYC, Intel Xeon).", "HSE06 single point in our DFT code, 4 runs (163 atoms): 485 to 1,202 s each on 16 vCPUs (AMD EPYC, Intel Xeon)."]}